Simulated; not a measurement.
{"material": "NaNbO₃/BaTiO₃ on KTaO₃(001)", "family": "junctions of perovskite oxides", "design": {"substrate": "KTaO3", "face": "001", "first": "NaNbO3", "second": "BaTiO3"}, "junction": "NaNbO₃/BaTiO₃ on KTaO₃(001)", "structure": "perovskite", "substrate": "KTaO₃", "face": "(001)", "method": {"program": "dft", "version": "0.2.0 for most permittivities and relaxations of superlattices", "settings": "PAW at 520 eV. Each layer is relaxed in r²SCAN as a strained bulk crystal. Its band edges are those of a dielectric-dependent hybrid, which is PBE0 with its share of exact exchange set once to the inverse of the layer's electronic permittivity in r²SCAN. r²SCAN adds the shifts from a finer k-mesh and from spin–orbit coupling. The potentials at the atoms of an r²SCAN superlattice line up the two layers, whose middles are held while the interfaces relax, and the barriers are the mean of its two interfaces'."}, "check_against_measurements": {"summary": "The barrier for holes was compared with five measured junctions (Schafranek et al., 2011; Treske et al., 2015; Baniecki et al., 2017; Kim et al., 2019; Hoffmann et al., 2026), which are too few for a verdict. Two of the five are photoemission values that their authors think 0.3 and 0.4 eV too small, and two more junctions were left out since laboratories disagree. Its mean error was 0.58 eV in a value, more than the measured values' mean size of 0.34 eV, and 0.43 eV in a change between two junctions, which beats predicting no change (0.73 eV) only through one of the five. Two barriers calculated as 1.1 eV were measured as 0.16 and 0.30 eV, and one calculated as −0.54 eV as 0.15 eV. HSE06, which hadn't been chosen beforehand, did better on the same five, with 0.37 eV in a value and 0.16 eV in a change. The barrier for electrons did worse than predicting no change, with a mean error of 1.2 eV on six junctions, whose values were derived from valence offsets and gaps, or from tunnelling fits that their authors call underestimates (Kim et al., 2017 and 2019; Cho et al., 2021). Alloys and the gaps are unchecked.", "properties": {"barrier for holes": {"bar": "missed, with too few cases, an error in a change of 0.43 eV, against a bar of 0.35 and 0.73 for predicting no change, and an error in a value of 0.58 eV, against a bar of 0.17", "least_change_taken_as_resolved": "0.75 eV"}}, "failed": {"barrier for electrons": "an error in a change of 0.83 eV, against a bar of 0.13 and 0.27 for predicting no change"}}, "warnings": "An alloy is one small ordered cell, the interfaces are undoped, and the atoms don't vibrate. Whether a layer could be grown, or would relax its strain, separate or take another structure, is untested. Each bulk layer keeps a centre of inversion, so a ferroelectric is calculated unpolarised. The superlattice's free planes can polarise. In five junctions with a titanate, barring their moves in the plane changed the r²SCAN line-up by up to 0.05 eV. Relaxed in the DFT code's r²SCAN, eleven alloys' lattice constants lay from 0.1% below to 0.8% above the interpolated ones, so an alloy's strains can be out by that much. Two B cations in equal amounts are in rock-salt order, whose gap may be far from a random alloy's. The layers share an AO plane at one interface and a BO₂ plane at the other, and the barriers are the mean of the two. Those planes leave no charge even where the cations' valences differ, so any electron gas is left out.", "definitions": "The barrier for electrons is the second layer's conduction edge less the first's, and that for holes is the first's valence edge less the second's. Of the four methods, the last is the result, and the only one that the check against measurements speaks of. The substrate only sets the lattice in the plane. Strain is positive under tension, against a lattice that in an alloy is interpolated linearly between calculated ones.", "barriers_from_the_first_layer_into_the_second_eV": {"r²SCAN": {"electrons": 0.067, "holes": -0.036}, "HSE06": {"electrons": 0.196, "holes": -0.0}, "dielectric-dependent hybrid": {"electrons": 0.113, "holes": -0.069}, "that hybrid with spin–orbit coupling": {"electrons": 0.125, "holes": -0.075}}, "calculated_alignment": "between straddling and staggered, as one barrier is under 0.1 eV", "layers": [{"material": "NaNbO₃", "is_an_ordered_model_of_an_alloy": false, "strains_along_the_cell_vectors_in_the_plane_percent": [2.75, 2.75], "principal_strains_in_the_plane_percent": [2.75, 2.75], "strain_along_the_growth_percent": -0.6, "mean_bonds_A": {"Nb–O": 1.999}, "mean_B_O_B_angles_degrees": {"in the plane": 164.4, "across the plane": 156.8}, "electronic_permittivity_r2scan": 5.62, "share_of_exact_exchange": 0.178, "orbitals_of_the_edges_r2scan": {"valence": {"O 2p": 0.999}, "conduction": {"O 2p": 0.034, "Nb 4d": 0.963}}, "gap_eV": {"r²SCAN": 2.142, "HSE06": 3.027, "dielectric-dependent hybrid": 3.168, "that hybrid with spin–orbit coupling": 3.147}, "structure_before_relaxing_A": {"symbols": ["O", "O", "O", "O", "O", "O", "O", "O", "O", "O", "O", "O", "Nb", "Nb", "Nb", "Nb", "Na", "Na", "Na", "Na"], "cell": [[5.643, 0.0, 0.0], [0.0, 5.643, 0.0], [0.0, 0.0, 7.641623]], "positions": [[1.269675, 1.551825, -0.191037], [4.091175, 1.269675, 0.191037], [1.551825, 4.373325, -0.191037], [4.373325, 4.091175, 0.191037], [0.282155, 0.0, 1.910406], [2.539345, 2.8215, 1.910406], [1.269675, 1.551825, 4.011849], [4.091175, 1.269675, 3.629774], [1.551825, 4.373325, 4.011849], [4.373325, 4.091175, 3.629774], [-0.282155, 0.0, 5.731217], [3.103655, 2.8215, 5.731217], [0.0, 0.0, 0.0], [2.8215, 2.8215, 0.0], [0.0, 0.0, 3.820811], [2.8215, 2.8215, 3.820811], [2.8215, 0.0, 1.910406], [0.0, 2.8215, 1.910406], [2.8215, 0.0, 5.731217], [0.0, 2.8215, 5.731217]]}, "structure_after_relaxing_A": {"symbols": ["O", "O", "O", "O", "O", "O", "O", "O", "O", "O", "O", "O", "Nb", "Nb", "Nb", "Nb", "Na", "Na", "Na", "Na"], "cell": [[5.643, 0.0, 0.0], [0.0, 5.643, 0.0], [0.0, 0.0, 7.720411]], "positions": [[1.410083, 1.41151, 7.446484], [4.231583, 1.40999, 0.273927], [1.411417, 4.23301, 7.446484], [4.232917, 4.23149, 0.273927], [0.396273, 4.8e-05, 1.930103], [2.425227, 2.821548, 1.930103], [1.410083, 1.41151, 4.134132], [4.231583, 1.40999, 3.586278], [1.411417, 4.23301, 4.134132], [4.232917, 4.23149, 3.586278], [5.246727, -4.8e-05, 5.790308], [3.217773, 2.821452, 5.790308], [0.0, 0.0, -0.0], [2.8215, 2.8215, -0.0], [-0.0, 0.0, 3.860205], [2.8215, 2.8215, 3.860205], [2.866687, -0.000634, 1.930103], [-0.045187, 2.820866, 1.930103], [2.776313, 0.000634, 5.790308], [0.045187, 2.822134, 5.790308]]}}, {"material": "BaTiO₃", "is_an_ordered_model_of_an_alloy": false, "strains_along_the_cell_vectors_in_the_plane_percent": [-0.11, -0.11], "principal_strains_in_the_plane_percent": [-0.11, -0.11], "strain_along_the_growth_percent": 0.07, "mean_bonds_A": {"Ti–O": 1.996}, "mean_B_O_B_angles_degrees": {"in the plane": 180.0, "across the plane": 180.0}, "electronic_permittivity_r2scan": 6.04, "share_of_exact_exchange": 0.166, "orbitals_of_the_edges_r2scan": {"valence": {"O 2p": 1.0}, "conduction": {"Ti 3d": 1.0}}, "gap_eV": {"r²SCAN": 2.173, "HSE06": 3.223, "dielectric-dependent hybrid": 3.212, "that hybrid with spin–orbit coupling": 3.197}, "structure_before_relaxing_A": {"symbols": ["O", "O", "O", "O", "O", "O", "O", "O", "O", "O", "O", "O", "Ti", "Ti", "Ti", "Ti", "Ba", "Ba", "Ba", "Ba"], "cell": [[5.643, 0.0, 0.0], [0.0, 5.643, 0.0], [0.0, 0.0, 7.993095]], "positions": [[1.269675, 1.551825, -0.19985], [4.091175, 1.269675, 0.19985], [1.551825, 4.373325, -0.19985], [4.373325, 4.091175, 0.19985], [0.282118, 0.0, 1.998274], [2.539382, 2.8215, 1.998274], [1.269675, 1.551825, 4.196397], [4.091175, 1.269675, 3.796698], [1.551825, 4.373325, 4.196397], [4.373325, 4.091175, 3.796698], [-0.282118, 0.0, 5.994821], [3.103618, 2.8215, 5.994821], [0.0, 0.0, 0.0], [2.8215, 2.8215, 0.0], [0.0, 0.0, 3.996547], [2.8215, 2.8215, 3.996547], [2.8215, 0.0, 1.998274], [0.0, 2.8215, 1.998274], [2.8215, 0.0, 5.994821], [0.0, 2.8215, 5.994821]]}, "structure_after_relaxing_A": {"symbols": ["O", "O", "O", "O", "O", "O", "O", "O", "O", "O", "O", "O", "Ti", "Ti", "Ti", "Ti", "Ba", "Ba", "Ba", "Ba"], "cell": [[5.643, 0.0, 0.0], [0.0, 5.643, 0.0], [0.0, 0.0, 7.993716]], "positions": [[1.410785, 1.410812, 7.993655], [4.232285, 1.410688, 6.1e-05], [1.410715, 4.232312, 7.993655], [4.232215, 4.232188, 6.1e-05], [7.4e-05, 4.6e-05, 1.998429], [2.821426, 2.821546, 1.998429], [1.410785, 1.410812, 3.996919], [4.232285, 1.410688, 3.996797], [1.410715, 4.232312, 3.996919], [4.232215, 4.232188, 3.996797], [5.642926, -4.6e-05, 5.995287], [2.821574, 2.821454, 5.995287], [0.0, 0.0, 0.0], [2.8215, 2.8215, 0.0], [0.0, 0.0, 3.996858], [2.8215, 2.8215, 3.996858], [2.821514, -8e-06, 1.998429], [-1.4e-05, 2.821492, 1.998429], [2.821486, 8e-06, 5.995287], [1.4e-05, 2.821508, 5.995287]]}}], "superlattice": {"thicknesses_A": {"BaTiO₃": 22.0, "NaNbO₃": 25.1}, "atoms_held": [1, 3, 6, 8, 11, 14, 17, 20, 23, 26, 29, 31, 34, 36, 39, 42, 45, 48, 51, 53, 56, 59, 63, 66, 70, 73, 76, 79, 82, 85, 89, 92, 95, 98, 102, 105, 108, 111, 115, 118], "structure_before_relaxing_A": {"symbols": ["O", "O", "O", "O", "O", "O", "O", "O", "O", "O", "O", "O", "O", "O", "O", "O", "O", "O", "O", "O", "O", "O", "O", "O", "O", "O", "O", "O", "O", "O", "O", "O", "O", "Ti", "Ti", "Ti", "Ti", "Ti", "Ti", "Ti", "Ti", "Ti", "Ti", "Ti", "Ba", "Ba", "Ba", "Ba", "Ba", "Ba", "Ba", "Ba", "Ba", "Ba", "Ba", "O", "O", "O", "O", "O", "O", "O", "O", "O", "O", "O", "O", "O", "O", "O", "O", "O", "O", "O", "O", "O", "O", "O", "O", "O", "O", "O", "O", "O", "O", "O", "O", "O", "O", "O", "O", "O", "O", "O", "Nb", "Nb", "Nb", "Nb", "Nb", "Nb", "Nb", "Nb", "Nb", "Nb", "Nb", "Nb", "Nb", "Na", "Na", "Na", "Na", "Na", "Na", "Na", "Na", "Na", "Na", "Na", "Na", "Na"], "cell": [[5.643, 0.0, 0.0], [0.0, 5.643, 0.0], [0.0, 0.0, 47.074055]], "positions": [[1.410785, 1.410812, 47.073994], [1.410785, 1.410812, 7.993655], [1.410785, 1.410812, 15.987371], [4.232285, 1.410688, 7.993777], [4.232285, 1.410688, 15.987493], [1.410715, 4.232312, 47.073994], [1.410715, 4.232312, 7.993655], [1.410715, 4.232312, 15.987371], [4.232215, 4.232188, 7.993777], [4.232215, 4.232188, 15.987493], [7.4e-05, 4.6e-05, 1.998429], [7.4e-05, 4.6e-05, 9.992145], [7.4e-05, 4.6e-05, 17.985861], [2.821426, 2.821546, 1.998429], [2.821426, 2.821546, 9.992145], [2.821426, 2.821546, 17.985861], [1.410785, 1.410812, 3.996919], [1.410785, 1.410812, 11.990635], [1.410785, 1.410812, 19.984351], [4.232285, 1.410688, 3.996797], [4.232285, 1.410688, 11.990513], [4.232285, 1.410688, 19.984229], [1.410715, 4.232312, 3.996919], [1.410715, 4.232312, 11.990635], [1.410715, 4.232312, 19.984351], [4.232215, 4.232188, 3.996797], [4.232215, 4.232188, 11.990513], [4.232215, 4.232188, 19.984229], [5.642926, 5.642954, 5.995287], [5.642926, 5.642954, 13.989003], [2.821574, 2.821454, 5.995287], [2.821574, 2.821454, 13.989003], [2.821574, 2.821454, 21.982719], [-0.0, -0.0, -0.0], [-0.0, -0.0, 7.993716], [-0.0, -0.0, 15.987432], [2.8215, 2.8215, 7.993716], [2.8215, 2.8215, 15.987432], [-0.0, -0.0, 3.996858], [-0.0, -0.0, 11.990574], [-0.0, -0.0, 19.98429], [2.8215, 2.8215, 3.996858], [2.8215, 2.8215, 11.990574], [2.8215, 2.8215, 19.98429], [2.821514, 5.642992, 1.998429], [2.821514, 5.642992, 9.992145], [2.821514, 5.642992, 17.985861], [5.642986, 2.821492, 1.998429], [5.642986, 2.821492, 9.992145], [5.642986, 2.821492, 17.985861], [2.821486, 8e-06, 5.995287], [2.821486, 8e-06, 13.989003], [1.4e-05, 2.821508, 5.995287], [1.4e-05, 2.821508, 13.989003], [1.4e-05, 2.821508, 21.982719], [1.410083, 1.41151, 23.638895], [1.410083, 1.41151, 31.359306], [1.410083, 1.41151, 39.079717], [4.231583, 1.40999, 24.186749], [4.231583, 1.40999, 31.90716], [4.231583, 1.40999, 39.627571], [4.231583, 1.40999, 0.273927], [1.411417, 4.23301, 23.638895], [1.411417, 4.23301, 31.359306], [1.411417, 4.23301, 39.079717], [4.232917, 4.23149, 24.186749], [4.232917, 4.23149, 31.90716], [4.232917, 4.23149, 39.627571], [4.232917, 4.23149, 0.273927], [0.396273, 4.8e-05, 25.842925], [0.396273, 4.8e-05, 33.563336], [0.396273, 4.8e-05, 41.283747], [2.425227, 2.821548, 25.842925], [2.425227, 2.821548, 33.563336], [2.425227, 2.821548, 41.283747], [1.410083, 1.41151, 28.046954], [1.410083, 1.41151, 35.767365], [1.410083, 1.41151, 43.487776], [4.231583, 1.40999, 27.4991], [4.231583, 1.40999, 35.219511], [4.231583, 1.40999, 42.939922], [1.411417, 4.23301, 28.046954], [1.411417, 4.23301, 35.767365], [1.411417, 4.23301, 43.487776], [4.232917, 4.23149, 27.4991], [4.232917, 4.23149, 35.219511], [4.232917, 4.23149, 42.939922], [5.246727, 5.642952, 21.982719], [5.246727, 5.642952, 29.70313], [5.246727, 5.642952, 37.423541], [5.246727, 5.642952, 45.143952], [3.217773, 2.821452, 29.70313], [3.217773, 2.821452, 37.423541], [3.217773, 2.821452, 45.143952], [-0.0, -0.0, 23.912822], [-0.0, -0.0, 31.633233], [-0.0, -0.0, 39.353644], [2.8215, 2.8215, 23.912822], [2.8215, 2.8215, 31.633233], [2.8215, 2.8215, 39.353644], [2.8215, 2.8215, 0.0], [-0.0, -0.0, 27.773027], [-0.0, -0.0, 35.493438], [-0.0, -0.0, 43.213849], [2.8215, 2.8215, 27.773027], [2.8215, 2.8215, 35.493438], [2.8215, 2.8215, 43.213849], [2.866687, 5.642366, 25.842925], [2.866687, 5.642366, 33.563336], [2.866687, 5.642366, 41.283747], [5.597813, 2.820866, 25.842925], [5.597813, 2.820866, 33.563336], [5.597813, 2.820866, 41.283747], [2.776313, 0.000634, 21.982719], [2.776313, 0.000634, 29.70313], [2.776313, 0.000634, 37.423541], [2.776313, 0.000634, 45.143952], [0.045187, 2.822134, 29.70313], [0.045187, 2.822134, 37.423541], [0.045187, 2.822134, 45.143952]]}, "structure_after_relaxing_A": {"symbols": ["O", "O", "O", "O", "O", "O", "O", "O", "O", "O", "O", "O", "O", "O", "O", "O", "O", "O", "O", "O", "O", "O", "O", "O", "O", "O", "O", "O", "O", "O", "O", "O", "O", "Ti", "Ti", "Ti", "Ti", "Ti", "Ti", "Ti", "Ti", "Ti", "Ti", "Ti", "Ba", "Ba", "Ba", "Ba", "Ba", "Ba", "Ba", "Ba", "Ba", "Ba", "Ba", "O", "O", "O", "O", "O", "O", "O", "O", "O", "O", "O", "O", "O", "O", "O", "O", "O", "O", "O", "O", "O", "O", "O", "O", "O", "O", "O", "O", "O", "O", "O", "O", "O", "O", "O", "O", "O", "O", "O", "Nb", "Nb", "Nb", "Nb", "Nb", "Nb", "Nb", "Nb", "Nb", "Nb", "Nb", "Nb", "Nb", "Na", "Na", "Na", "Na", "Na", "Na", "Na", "Na", "Na", "Na", "Na", "Na", "Na"], "cell": [[5.643, 0.0, 0.0], [0.0, 5.643, 0.0], [0.0, 0.0, 47.074055]], "positions": [[1.438249, 1.399128, 47.007095], [1.410785, 1.410812, 7.993655], [1.467986, 1.430117, 15.982322], [4.232285, 1.410688, 7.993777], [4.290327, 1.39616, 15.989712], [1.458152, 4.21484, 46.984436], [1.410715, 4.232312, 7.993655], [1.467332, 4.217491, 15.985334], [4.232215, 4.232188, 7.993777], [4.290376, 4.252549, 15.993127], [0.055531, -0.024701, 2.042175], [7.4e-05, 4.6e-05, 9.992145], [0.014982, 0.011434, 17.988022], [2.808017, 2.807605, 1.979822], [2.821426, 2.821546, 9.992145], [2.808943, 2.82198, 17.983733], [1.464629, 1.425188, 4.013926], [1.410785, 1.410812, 11.990635], [1.359986, 1.38873, 20.017953], [4.275361, 1.383372, 3.991332], [4.232285, 1.410688, 11.990513], [4.173006, 1.442953, 19.970764], [1.464178, 4.194401, 4.016877], [1.410715, 4.232312, 11.990635], [1.364688, 4.265567, 19.994843], [4.273804, 4.23604, 3.995319], [4.232215, 4.232188, 11.990513], [4.192144, 4.20766, 19.938543], [5.652039, 5.637687, 6.019632], [5.642926, 5.642954, 13.989003], [2.837503, 2.814665, 5.998853], [2.821574, 2.821454, 13.989003], [2.884708, 2.900803, 21.995679], [-0.159979, -0.013442, -0.074992], [0.0, 0.0, 7.993716], [-0.091343, 0.002618, 15.983855], [2.8215, 2.8215, 7.993716], [2.726936, 2.82353, 15.982913], [-0.105672, -0.012561, 3.965572], [0.0, 0.0, 11.990574], [0.123701, -0.000582, 19.969612], [2.71616, 2.811114, 4.037435], [2.8215, 2.8215, 11.990574], [2.953528, 2.833996, 19.960707], [2.774548, 5.628841, 2.007612], [2.821514, 5.642992, 9.992145], [2.833531, 5.649939, 18.001825], [5.605134, 2.804239, 2.01451], [5.642986, 2.821492, 9.992145], [5.653759, 2.823821, 17.974581], [2.805577, -0.00552, 6.010724], [2.821486, 8e-06, 13.989003], [-0.019528, 2.815491, 6.010907], [1.4e-05, 2.821508, 13.989003], [0.059343, 2.818276, 21.869549], [1.557917, 1.253799, 23.721745], [1.410083, 1.41151, 31.359306], [1.544582, 1.253771, 39.08338], [4.373865, 1.588832, 24.074497], [4.231583, 1.40999, 31.90716], [4.415867, 1.577821, 39.598211], [4.273023, 1.358415, 0.096551], [1.230776, 4.089602, 23.89149], [1.411417, 4.23301, 31.359306], [1.271542, 4.074194, 39.084033], [4.079755, 4.379931, 24.12026], [4.232917, 4.23149, 31.90716], [4.044857, 4.400152, 39.608868], [4.282464, 4.211991, 0.07624], [0.282302, 0.05917, 25.875498], [0.396273, 4.8e-05, 33.563336], [0.352696, -0.071295, 41.267005], [2.486109, 2.713278, 25.866135], [2.425227, 2.821548, 33.563336], [2.499668, 2.731649, 41.251502], [1.199328, 1.590075, 28.078707], [1.410083, 1.41151, 35.767365], [1.227911, 1.593229, 43.398605], [4.048784, 1.245288, 27.589775], [4.231583, 1.40999, 35.219511], [4.06087, 1.192293, 42.985777], [1.583929, 4.399341, 27.996523], [1.411417, 4.23301, 35.767365], [1.618665, 4.394782, 43.382755], [4.375045, 4.074175, 27.509744], [4.232917, 4.23149, 35.219511], [4.416366, 4.03035, 43.020106], [5.460493, 5.621607, 21.969545], [5.253872, 5.537444, 29.713323], [5.246727, 5.642952, 37.423541], [5.503456, 5.602328, 45.125684], [3.199135, 2.773732, 29.703968], [3.217773, 2.821452, 37.423541], [3.107168, 2.716964, 45.118112], [0.155266, 0.029061, 23.908843], [0.0, 0.0, 31.633233], [0.00746, 0.19509, 39.348492], [2.949582, 2.883384, 23.947726], [2.8215, 2.8215, 31.633233], [2.805157, 3.018881, 39.332187], [2.728903, 2.812832, -0.060545], [-0.038275, 0.224174, 27.800735], [0.0, 0.0, 35.493438], [-0.196244, -0.031535, 43.177466], [2.855573, 3.031698, 27.780047], [2.8215, 2.8215, 35.493438], [2.620137, 2.845554, 43.201903], [2.850324, 5.834176, 25.813011], [2.866687, 5.642366, 33.563336], [2.728832, 5.840941, 41.225278], [5.745178, 2.985552, 25.868021], [5.597813, 2.820866, 33.563336], [5.584863, 2.979477, 41.220172], [2.982829, 0.014441, 21.722844], [2.785193, 0.191908, 29.694348], [2.776313, 0.000634, 37.423541], [2.54397, 0.116108, 45.145129], [0.030702, 3.026922, 29.712243], [0.045187, 2.822134, 37.423541], [-0.164804, 2.836305, 45.13721]]}}, "run_times": ["r²SCAN relaxation of a strained layer in the DFT code, 4 runs (20 atoms): 16 to 62 s each on 16 vCPUs (AMD EPYC, Intel Xeon).", "r²SCAN bands and permittivity of a strained layer in the DFT code, 2 runs (20 atoms): 61 to 179 s each on 16 vCPUs (AMD EPYC, Intel Xeon).", "r²SCAN, HSE06, dielectric-dependent hybrid and spin–orbit levels of a strained layer in the DFT code, 2 runs (20 atoms): 120 to 224 s each on 16 vCPUs (AMD EPYC, Intel Xeon).", "r²SCAN relaxation of the superlattice (120 atoms): 321 s on 16 vCPUs (AMD EPYC)."]}